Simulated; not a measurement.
{"formula": "Dy", "space_group": "P6_3/mmc", "property": "sound speeds, the Debye temperature, and rough estimates of the thermal conductivity", "method": {"name": "Christoffel's equation for sound, starting from the crystal as relaxed in rev-vdW-DF2", "program": "VASP 6.6.1", "run_in": "rev-vdW-DF2", "by_quantity": ["Debye temperature, longitudinal speed of sound, transverse speed of sound: rev-vdW-DF2, from the elastic constants"], "in_general": "The elastic constants, from strained cells in the ground state's own method, give the speeds and the Debye temperature. Cahill's model gives the conductivity of a glass, and Slack's formula a rough one for the crystal, with no scattering calculated and the anharmonicity guessed from Poisson's ratio. In our test on 51 measured crystals, with r²SCAN's elastic constants, Slack's was typically off by a factor of 2.6, either way. The ground state's own program gives the stresses. Our own scripts fit the elastic constants to them, and apply the published formulas.", "caveats": ["Our PAW files hold the 4f electrons of Dy in the core, as those of a trivalent ion, so its 4f moments and levels are left out unless a method treats that shell by name."]}, "values": {"longitudinal_sound_speed_of_a_polycrystal_in_km/s": 2.94, "shear_sound_speed_of_a_polycrystal_in_km/s": 1.7, "Debye_mean_of_the_sound_speeds_in_km/s": 1.88, "highest_sound_speed_in_any_direction_in_km/s": 3.16, "lowest_sound_speed_in_any_direction_in_km/s": 1.66, "acoustic_impedance_of_a_polycrystal_in_MRayl": 26.0, "Debye_temperature_from_the_elastic_constants_in_K": 179, "least_lattice_thermal_conductivity_at_300_K_by_Cahill's_model_in_W/(m_K)": 0.35, "lattice_thermal_conductivity_at_300_K_by_Slack's_formula_in_W/(m_K)": null}, "structure": {"cell": {"a": 3.56, "c": 5.561}, "sites": [["Dy", "2c", "1/3", "2/3", 0.25]], "relaxed_in": "rev-vdW-DF2", "starting_structure": "a measured one from the Crystallography Open Database"}, "notes_on_the_results": {"notes": ["Sound, from the elastic constants by VASP's rev-vdW-DF2: in a polycrystal 2.94 km/s lengthwise and 1.70 in shear, from a bulk modulus of 42.5 GPa, a shear modulus of 25.5 GPa and a density of 8.84 g/cm³. Its acoustic impedance is 26.0 MRayl.", "The three waves' speeds in km/s are 2.88, 1.70 and 1.66 along a; 3.16, 1.66 and 1.66 along c. Over all directions they range from 1.66 to 3.16.", "Debye temperature: 179 K, from a mean speed of 1.88 km/s, which is over the single crystal's directions and weights the slowest waves most.", "Cahill's model gives 0.35 W/(m K) at 300 K for the conductivity that its lattice would have as a glass, which is roughly the least that it could have.", "In rev-vdW-DF2 it is a metal, whose electrons carry and scatter heat, so Slack's estimate is left out."]}, "run_times": {"this_calculation": ["The learned potential PET-OMat, finite-difference Hessian to precondition DFT's relaxation, 4 runs (2 atoms): 1 to 10 s each on 4 vCPUs (AMD EPYC), summing to 22 s.", "VASP, rev-vdW-DF2 relaxation in a fixed cell for the elastic constants, 4 runs (2 atoms, 7,935 k-points): from 64 s (1 step) to 6.0 min (3 steps) on 16 vCPUs, summing to 13 min.", "Together these used 3.5 vCPU-hours."]}}